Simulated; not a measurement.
{"formula": "Sb2Te3", "space_group": "R-3m", "property": "the band gap in the modified Becke–Johnson potential, a semilocal stand-in for a hybrid", "method": {"name": "the mBJ potential, starting from the crystal as relaxed in r²SCAN+rVV10", "program": "VASP 6.6.1", "run_in": "mBJ", "in_general": "Tran and Blaha's potential (2009) is made for gaps. It is self-consistent on the ground state's structure and magnetic order, without spin–orbit coupling. In our tests against measured gaps, it erred by 0.2 eV without bias for 29 common s–p semiconductors, where r²SCAN was 0.55 too low. mBJ averaged 0.7 too low for wide-gap insulators, 0.4 for empty d shells and 1.3 for copper(I). Open d shells can be far off. VASP gives the potential and its levels, and our own scripts find the band edges.", "caveats": ["The authors of mBJ fitted its two parameters to the measured band gaps of 23 solids, and this crystal may have been among them."]}, "structure": {"cell": {"a": 4.284, "c": 31}, "sites": [["Sb", "6c", 0, 0, 0.3971], ["Te", "3a", 0, 0, 0], ["Te", "6c", 0, 0, 0.2148]], "relaxed_in": "r²SCAN+rVV10", "starting_structure": "a measured one from the Crystallography Open Database"}, "values": {"band_gap_in_mBJ_in_eV": 0.37, "excess_of_the_least_direct_gap_over_the_band_gap_in_mBJ_in_eV": 0}, "notes_on_the_results": {"notes": ["Band gap in mBJ, by VASP, on the structure that r²SCAN+rVV10 gave: 0.37 eV, direct, at Γ.", "The potential's strength c, which follows from the cell's mean of |∇ρ|/ρ, is 1.19. Becke and Johnson's own potential has c = 1.", "Band gap in r²SCAN+rVV10 itself, by our DFT code in the ground state: 0.29 eV, direct, at Γ."]}, "run_times": {"this_calculation": ["VASP, mBJ ground state and band-edge search (5 atoms, 121 k-points): 56 s on 16 vCPUs (AMD EPYC)."]}}